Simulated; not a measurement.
{"property": "migration barrier of a dopant or an impurity", "host": "GaN", "host_structure": "wurtzite", "guest": "Be", "defect": "interstitial Be", "charge": 2, "unpaired_electrons": 0, "choice_of_charge": "Only this charge was tried. It needn't be the stable one at a given Fermi level.", "definition": "The highest point of the lowest path that was found on which the guest can travel without end in at least one direction, counted from the defect's lowest form (a form is a relaxed local minimum), at a fixed charge and spin. As for diffusion in equilibrium, the path needn't pass through that form, though a guest that starts there has to get out of it first. The guest may take a host atom's site while that atom stays beside it (within 3.3 Å for the lowest form, unless the path has a lower one, and about 4.7 Å on the way, or 0.3 Å more in the larger cell). It leaves out the energy to form the defect, and any trapping at others.", "method": "Plane-wave PAW DFT in our DFT code, on the host's r²SCAN lattice, with the supercell fixed and all atoms free. Forms were relaxed from many starts and joined by climbing-image elastic bands, in r²SCAN at 420 eV, in 96 sites with one mean-value k-point. The search then went on from its low forms and hops in 300 sites with one mean-value k-point. In all it took 84 relaxations and 38 bands in r²SCAN. r²SCAN's barrier is from single points on the deciding structures, at 520 eV with 2×2×2 k-points. HSE06's adds to each of those the change from r²SCAN to HSE06 in the 96-site cell, where both relaxed the forms and the bands. HSE06 had no search of its own. The barrier has no spin polarisation. Single points at 420 eV, with the searches' k-points, then tested the lowest form and the highest saddle against r²SCAN's triplet and, if that lay under 2.5 eV above, against a start with opposite spins. Warnings about magnetism can come from those. A charged cell has a uniform background, and no correction, which would nearly cancel in a barrier. There is no zero-point, thermal, spin–orbit or added dispersion term.", "known_errors": "Against measured barriers of interstitials, r²SCAN missed 13 in covalent semiconductors, mostly silicon, by 0.11 eV on average (at worst 0.75 too low); 5 of H, Li and He in TiO₂, SnO₂ and In₂O₃ by 0.42 eV on average (at worst 1.15 too low); and 10 loosely measured ones, most in nitrides, by 0.43 eV on average (at worst 1.15 too low). HSE06 did about as well. None was of a halogen or in HfO₂, ZrO₂ or Al₂O₃, and a measured barrier can include trapping or be along a harder direction. The search can miss a lower form or path. A second one, with other random starts and twice the effort, moved 3 of 97 barriers by over 0.1 eV. VASP, on the same structures, came within 0.02 eV of 18 r²SCAN barriers of closed-shell defects in hosts with a gap, on average, and 0.11 at worst.", "migration_barrier_eV": {"r2SCAN": 0.82, "HSE06": 0.82}, "r2SCAN_barrier_is_for_travel": "within the (0 0 1) plane", "directions": {"about": "These are r²SCAN's as relaxed, and those by extent count from form A. Directions and planes are in the conventional cell, and stand for their equivalents, which together may span more dimensions than one path does. All but the lowest had a lighter search, and so are upper bounds.", "r2SCAN_barriers_by_extent_of_travel_eV": {"within the (0 0 1) plane": 0.82, "in all three dimensions": 1.93}}, "path": {"about": "Structures and energies here are r²SCAN's as relaxed, before the final single points, and energies count from form A. A letter stands for all of a form's copies by symmetry, and a hop may be taken either way. Up to five of the lowest forms are listed, with those on the path. Other atoms than those named may lie well off their sites.", "forms": {"A": {"r2SCAN_energy_eV": 0.0, "is": "Be between the sites. Nearest to the guest are 3 N at 1.68 Å."}, "B": {"r2SCAN_energy_eV": 0.6, "is": "Be between the sites. Nearest to the guest are 3 N at 1.67 to 1.68 Å and 1 Ga at 2.10 Å."}, "C": {"r2SCAN_energy_eV": 0.82, "is": "Be between the sites. Nearest to the guest are 1 N at 1.62 Å, 3 N at 1.88 to 1.89 Å and 1 Ga at 1.99 Å."}}, "hops": [{"hop": 1, "between": ["A", "B"], "largest_moves": "Be by 1.2 Å", "r2SCAN_energies_along_it_eV": [0.0, 0.38, 0.76, 0.67, 0.6]}, {"hop": 2, "between": ["B", "B"], "largest_moves": "Be by 1.3 Å", "r2SCAN_energies_along_it_eV": [0.6, 0.73, 0.82, 0.75, 0.6], "is_the_highest": true}], "a_sequence_of_hops_that_repeats": [1, 2, 1], "at_the_highest_saddle": "Nearest to the guest are 1 N at 1.62 Å, 3 N at 1.84 to 1.96 Å and 1 Ga at 1.99 Å."}, "r2SCAN_as_relaxed_by_sites_in_the_supercell_eV": {"96": 0.81, "300": 0.82, "96, for the larger cell's form and saddle": 0.81}, "structures": {"about": "The cells are the host's r²SCAN ones. The atoms are those within 4.5 Å of the guest, in Å from it, as r²SCAN relaxed them. The saddle needn't lie beside the lowest form.", "space_group": "P6_3mc (186)", "conventional_cell_ang": [[3.183, 0.0, 0.0], [-1.591, 2.757, 0.0], [0.0, 0.0, 5.183]], "supercell_ang": [[0.0, 0.0, 15.55], [15.915, 0.0, 0.0], [-7.957, 13.783, 0.0]], "lowest_form": ["Be 0.00 0.00 0.00", "N -1.44 -0.83 0.22", "N 0.00 1.66 0.22", "N 1.44 -0.83 0.22", "Ga -1.76 1.01 1.01", "Ga 0.00 -2.03 1.01", "Ga 1.76 1.01 1.01", "Ga 0.00 1.87 -1.81", "Ga -1.62 -0.93 -1.81", "Ga 1.62 -0.93 -1.81", "N 1.60 0.92 -2.36", "N -1.60 0.92 -2.36", "N 0.00 -1.85 -2.36", "N -1.61 0.93 2.89", "N 1.61 0.93 2.89", "N 0.00 -1.86 2.89", "N -3.23 1.87 0.23", "N 0.00 -3.73 0.23", "N 3.23 1.87 0.23", "Ga 0.00 3.67 0.88", "Ga 3.18 -1.84 0.88", "Ga -3.18 -1.84 0.88", "Ga 0.00 1.85 3.51", "Ga -1.60 -0.92 3.51", "Ga 1.60 -0.92 3.51", "Ga -3.20 1.85 -1.73", "Ga 3.20 1.85 -1.73", "Ga 0.00 -3.69 -1.73", "N 0.00 3.69 -2.35", "N -3.20 -1.85 -2.35", "N 3.20 -1.85 -2.35"], "highest_saddle": ["Be 0.00 0.00 0.00", "N 0.05 -0.03 -1.62", "N 0.05 1.64 0.85", "N -1.39 -0.87 0.85", "N 1.52 -0.88 0.87", "Ga 0.09 -0.05 1.99", "Ga 0.06 1.96 -1.18", "Ga -1.67 -1.03 -1.18", "Ga 1.76 -1.02 -1.15", "Ga -1.54 2.70 1.53", "Ga -3.11 -0.02 1.53", "Ga 1.65 2.70 1.53", "Ga -1.51 -2.78 1.53", "Ga 3.23 -0.02 1.53", "Ga 1.63 -2.79 1.53", "N -1.57 2.75 -1.71", "N -3.17 -0.02 -1.71", "N 1.68 2.75 -1.71", "N -1.54 -2.83 -1.71", "Ga 0.05 -0.03 -3.67", "N 3.27 -0.02 -1.70", "N 1.65 -2.82 -1.70", "N -3.12 1.80 0.89", "N 0.06 -0.04 3.78", "Ga -3.15 1.82 -1.06", "N 3.24 1.80 0.89", "N 0.06 -3.71 0.89", "Ga 3.26 1.81 -1.06", "Ga 0.06 -3.73 -1.06"]}, "warnings_in_any_run_including_those_set_aside": {"cutoff_below_recommended": "The cutoff of 420 eV is below the recommended 500 eV.", "neb_end_point": "The last end point has a residual force of 0.0538 eV/Å, so the barrier from this end point is underestimated.", "barrier_in_doubt": "The path is highest at an end point, so it has no barrier, to the accuracy of force_tolerance.", "lost_moment": "An atom or the cell lost its initial magnetic moment."}, "run_times": ["a first look at one charge, with several r²SCAN relaxations side by side, in our DFT code (97 atoms): 170 s on 16 vCPUs (AMD EPYC).", "a stretch of the search, which is many r²SCAN relaxations and elastic bands, in our DFT code, 2 runs (97 to 301 atoms): 4,116 to 4,157 s each on 16 vCPUs (AMD EPYC).", "r²SCAN single point, in our DFT code, 2 runs (97 atoms): 20 to 21 s each on 16 vCPUs (AMD EPYC).", "r²SCAN single point, at the higher cutoff and on the finer mesh, in our DFT code, 3 runs (301 atoms): 439 to 485 s each on 16 vCPUs (AMD EPYC).", "relaxations in r²SCAN and then in HSE06, in our DFT code (97 atoms): 86 s on 16 vCPUs (AMD EPYC).", "elastic bands in r²SCAN and then in HSE06, with their ends' relaxations, in our DFT code, 2 runs (97 atoms): 329 to 450 s each on 16 vCPUs (AMD EPYC).", "HSE06 single point, in our DFT code (97 atoms): 68 s on 16 vCPUs (AMD EPYC).", "r²SCAN single points that test a closed shell against spin-polarised states, in our DFT code, 3 runs (97 to 301 atoms): 49 to 440 s each on 16 vCPUs (AMD EPYC)."]}